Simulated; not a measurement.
{"formula": "TiAl2Ge", "space_group": "I4/mmm", "property": "orbital make-up of the electronic states", "method": {"name": "r²SCAN, with Löwdin's projections of the states", "program": "our DFT code", "known_error": "In our tests on 61 crystals, our DFT code and VASP agreed within 0.05 eV on a centre and 1 point on a share nine times in ten, but another choice of orbitals often changes a share by 10 to 60% of itself, and typically moves a centre by 0.1 eV, or by 0.3 for an early metal's d and 0.7 for a metal's p."}, "notes": ["Our DFT code projects the states on free atoms' orbitals, made orthogonal by Löwdin's method, and our own script averages over energy, so counts and shares are approximate.", "A shell's centre is the mean energy of the middle 80% of its filled states, over all its element's atoms, and its marks are the means around their 10% and 90% points. Its count includes its share of the bonds, so a formally empty shell has one too.", "Energies are from the Fermi level, and states are counted down to −17 eV. A shell may have gaps between its marks, so its centre is a mean and needn't be a level. Weight in a distant band can pull a mark far out, and the centre too.", "Densities of states are of both spins, and are converged to about 5%, except beside narrow peaks and in dips. Those at the Fermi level are averaged over about 0.1 eV, so beside a steep edge they take in its tail.", "The rest of the states lies in shells that aren't named, such as most elements' outer s, or in no orbital, as between the atoms. Most metals' empty p shells aren't projected on, so their neighbours' counts and shares take in part of that weight."], "structure": {"cell": {"a": 3.769, "c": 8.724}, "sites": [["Ti", "2a", 0, 0, 0], ["Al", "4d", 0, 0.5, 0.25], ["Ge", "2b", 0, 0, 0.5]], "relaxed_in": "r²SCAN", "starting_structure": "a calculated one from the Alexandria database"}, "values": {"filled_shells": {"Ti 3d": {"electrons_per_atom": 3.2, "centre_eV": -2.1, "lower_mark_eV": -5.5, "upper_mark_eV": -0.4}, "Al 3p": {"electrons_per_atom": 2.2, "centre_eV": -4.38, "lower_mark_eV": -10.1, "upper_mark_eV": -1.3}, "Ge 4s": {"electrons_per_atom": 1.4, "centre_eV": -8.95, "lower_mark_eV": -11.6, "upper_mark_eV": -3.3}, "Ge 4p": {"electrons_per_atom": 2.8, "centre_eV": -4.32, "lower_mark_eV": -7.7, "upper_mark_eV": -1.6}}, "states_at_the_fermi_level_per_eV_per_atom": 0.44, "mean_states_per_eV_per_atom_in_ranges_from_the_fermi_level": {"−1.5 to 0 eV": 0.38, "−0.3 to 0 eV": 0.34, "0 to 0.3 eV": 0.42, "0 to 1.5 eV": 0.65}, "shares_at_the_fermi_level_percent": {"Ti 3d": 62, "Ge 4p": 19, "Al 3p": 9, "Ge 4s": 1, "the rest": 9}, "states_at_the_fermi_level_per_eV_per_atom_of_its_element": {"Ti 3d": 1.11, "Al 3p": 0.082, "Ge 4s": 0.01, "Ge 4p": 0.33}}, "ground_state": {"method": "r²SCAN", "program": "our DFT code", "energy_above_hull_meV_per_atom": 25, "magnetic_order": "none"}, "notes_on_the_results": {"notes": ["Within 1.5 eV of the Fermi level the density of states, per eV and atom and averaged over about 0.1 eV, is highest (1.27) at +1.20 eV. Within 1.5 eV of the Fermi level it is lowest (0.26) at −0.50 eV."]}, "run_times": {"this_property": ["Our DFT code, r²SCAN single point with density of states (4 atoms, 10×10×10 k-mesh, 19×19×19 k-mesh for the density of states): 17 s on 4 vCPUs (AMD EPYC)."]}}